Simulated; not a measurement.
{"formula": "SrCuSi3", "space_group": "I4mm", "property": "relaxed structure and formation energy", "method": {"name": "r²SCAN", "program": "dft", "known_error": "On alloys and other crystals with few anions or none in our tests, it missed measured formation enthalpies by 0.05 eV per atom and volumes by 1.5% on average. Its competing phases and elements may have used any of our builds. Put on one zero, their energies agreed within 0.13 meV per atom in nine of ten, but about one magnetic run in fifty ended in another state."}, "notes": ["A learned potential took the relaxation's first steps, and DFT finished it. No distortion of lower symmetry was looked for, except any that an order of spins or orbitals brings, so the crystal may be unstable against one.", "The hull is built from a list of measured and predicted phases of these elements, in the same method. Most of those were relaxed by a learned potential and then loosely by DFT, which in a few left the potential's cell as it was.", "In our tests the cohesive energies of 22 transition metals missed by 0.4 eV per atom on average, and a compound carries its elements' errors in proportion.", "The states at the Fermi level are averaged over about 0.1 eV.", "A label such as Si1 counts that element's sites, in the structure's order.", "The formation energy is relative to fcc Sr (ferromagnetic in r²SCAN, unlike the real metal; the moments lower that metal by about 8 meV per Sr atom), fcc Cu and diamond Si.", "Our list of phases has no other structure of this formula, so none was compared."], "structure": {"cell": {"a": 4.266, "c": 9.842}, "sites": [["Sr", "2a", 0, 0, 0], ["Cu", "2a", 0, 0, 0.3648], ["Si", "2a", 0, 0, 0.6132], ["Si", "4b", 0, 0.5, 0.2487]], "relaxed_in": "r²SCAN", "before_relaxation": {"source": "a calculated one from the Open Quantum Materials Database", "space_group": "I4mm", "cell": {"a": 4.266, "c": 9.875}, "sites": [["Sr", "2a", 0, 0, 0], ["Cu", "2a", 0, 0, 0.365], ["Si", "2a", 0, 0, 0.6124], ["Si", "4b", 0, 0.5, 0.2475]]}}, "values": {"formation_energy_eV_per_atom": -0.28, "energy_above_hull_meV_per_atom": 70, "cohesive_energy_eV_per_atom": 4.22, "band_gap_eV": 0.0, "states_at_fermi_level_per_eV_per_atom": 0.19, "unenhanced_sommerfeld_coefficient_mJ_per_K2_per_mol_of_atoms": 0.44, "density_g_per_cm3": 4.36, "volume_Å3_per_atom": 17.91, "magnetic_order": "none", "dimensions_of_bonding": 3, "is_polar": true, "nearest_neighbours_Å": {"Cu–Si": 2.42, "Sr–Si": 3.22}, "neighbours": {"Sr": "12 Si (4 at 3.22, 4 at 3.25 and 4 at 3.27 Å) and 4 Cu at 3.30 Å [1 more Si at 3.81 Å]", "Cu": "5 Si (4 at 2.42 and 1 at 2.44 Å) and 4 Sr at 3.30 Å", "Si1": "1 Cu at 2.44 Å, 4 Si at 2.52 Å and 4 Sr at 3.22 Å [1 more Sr at 3.81 Å]", "Si2": "2 Cu at 2.42 Å, 2 Si at 2.52 Å and 4 Sr (2 at 3.25 and 2 at 3.27 Å) [4 more Si at 3.02 Å]"}, "lowest_mixture_of_other_formulas": [{"formula": "Sr2CuSi3", "space_group": "Fmmm", "share_of_atoms": 0.565, "formation_energy_eV_per_atom": -0.549, "structure_is_from": "OQMD"}, {"formula": "Si", "share_of_atoms": 0.271}, {"formula": "SrCu9Si4", "space_group": "I4/mcm", "share_of_atoms": 0.165, "formation_energy_eV_per_atom": -0.243, "structure_is_from": "the Materials Project"}], "energy_above_that_mixture_meV_per_atom": 70}, "notes_on_the_results": {"notes": ["The relaxed crystal is itself among the listed phases, one built by analogy.", "No moments survive from a start with parallel spins."]}, "run_times": {"relaxation_and_ground_state": ["The learned potential PET-MAD, first guess at the structure, which DFT may not use (5 atoms): 8 s on 4 vCPUs (AMD EPYC).", "r²SCAN single point, 4 runs (5 atoms): from 4 s (400 k-points, light settings) to 8 s (972 k-points) on 4 vCPUs (Intel Xeon), summing to 24 s.", "r²SCAN relaxation, 2 runs (5 atoms): 8 s (432 k-points, 5 steps) and 12 s (972 k-points, 4 steps) on 4 vCPUs (Intel Xeon).", "r²SCAN single point with band energies (5 atoms, 512 k-points, bands at 210 k-points): 12 s on 4 vCPUs (Intel Xeon).", "Together these used 4.3 vCPU-minutes."]}}